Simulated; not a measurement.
{"formula": "BiCl3", "space_group": "P-31m", "property": "Bader charges", "method": {"name": "r²SCAN+rVV10, with Bader's analysis of the density", "program": "our DFT code", "known_error": "In our tests on over 100 crystals, our DFT code's and VASP's mean charges of an element differed by 0.01 e in the median, and by about 0.3 e at most, in perchlorates, where our DFT code's match a calculation with all the electrons."}, "notes": ["A Bader charge is not an oxidation state: in a salt it's usually smaller, and in an alloy it also counts how the atoms share the space.", "Our own script averages the atoms' charges, and gives any maximum of the density on a bond between two like atoms of a non-metal or metalloid to those atoms.", "The values leave out spin–orbit coupling.", "The remaining notes are on the crystal's structure and ground state.", "Without spin–orbit coupling, the gap in r²SCAN+rVV10 of a compound of Pb, Bi or Po can be far wider than the real one, as it is in PbTe and Bi₂Te₃.", "With spin–orbit coupling a gap in r²SCAN+rVV10 is usually too narrow, so it needn't be nearer the real one than the gap without."], "caution": "The crystal's structure or ground state is in some doubt; see the notes after the results.", "structure": {"cell": {"a": 6.895, "c": 6.009}, "sites": [["Bi", "2c", "1/3", "2/3", 0], ["Cl", "6k", 0.3447, 0, 0.2541]], "relaxed_in": "r²SCAN+rVV10", "starting_structure": "a calculated one from the Open Quantum Materials Database"}, "values": {"mean_charges_e": {"Bi": 1.75, "Cl": -0.58}, "mean_basin_volumes_Å3": {"Bi": 20.3, "Cl": 33.6}}, "ground_state": {"method": "r²SCAN+rVV10", "program": "our DFT code", "energy_above_hull_meV_per_atom": 33, "magnetic_order": "none"}, "notes_on_the_results": {"notes": ["The basins leave out 2% of the cell, where the density is under 0.001 electrons per bohr³.", "The remaining notes are on the crystal's structure and ground state.", "The crystal lies 33 meV per atom above another structure of this formula, one from our own calculations in space group Cmc2_1.", "Another structure of this formula, one from the Materials Project in space group Pnma, lies 23 meV per atom below the crystal."]}, "run_times": {"this_property": ["Our DFT code, r²SCAN+rVV10 single point with Bader charges (8 atoms, 150 k-points): 18 s on 4 vCPUs (Intel Xeon)."]}}